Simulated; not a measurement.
{"formula": "Ag2Au7Al2", "space_group": "Imm2", "property": "optical response and colour of a metal", "method": {"name": "r²SCAN", "program": "dft", "known_error": "In our tests on 21 metals, its reflectance near 633 nm missed the measured one by 4 percentage points in the median, but by 19 to 28 in copper, TiN and AuAl₂, and in an earlier test by 38 in VN."}, "notes": ["The spectrum is that of independent particles, without local fields or spin–orbit coupling. The free electrons' damping isn't calculated, but taken as 0.1 eV. The transitions between bands are smeared by 0.1 eV, and their lifetimes, which would smooth peaks and dips, are left out.", "A reflectance is a flat surface's at normal incidence, and the colour is that of its mirror reflection in daylight. They and ε are means over polarisations. The film is free-standing and has that mean ε, and the sunlight is AM1.5G. The sphere is far smaller than the wavelength, and a value for a range is a mean over photon energy.", "r²SCAN puts the filled d bands of Au too high, so any transitions from them begin too low, in a true metal by some tenths of an eV.", "The lowest plasmon is taken as the first energy at which ε₁ rises through zero with an ε₂ under 2, or under 5 if that zero is sharp."], "values": {"unscreened_plasma_energy_of_free_electrons_eV": 6.25, "least_unscreened_plasma_energy_over_polarisations_eV": 5.67, "polarisation_of_plasmon_and_onset": "along a", "lowest_plasmon_eV": null, "interband_onset_eV": null, "reflectance_percent": {"450 nm": 64, "550 nm": 75, "633 nm": 78, "650 nm": 79}, "permittivity_at_633_nm": {"ε1": -17, "ε2": 12}, "interband_ε2": {"0.5 eV": 136, "0.75 eV": 74, "1 eV": 46, "1.25 eV": 30, "1.5 eV": 19, "2 eV": 11, "3 eV": 6.6, "5 eV": 4.1}, "plasmonic_quality_−ε1/ε2_at_633_nm": 1.5, "colour_CIELAB": {"L*": 89, "a*": -2, "b*": 8, "C*": 8}, "sunlight_absorbed_by_an_opaque_piece_percent": 22, "daylight_through_a_10_nm_film_percent": 32, "width_of_hyperbolic_range_eV": 0.0, "absorption_of_a_small_sphere_in_water_um2_per_um3": {"400 to 700 nm": 22, "700 to 1350 nm": 2.2}, "mean_interband_ε2_from_800_to_2500_nm": 55}, "structure": {"cell": {"a": 4.103, "b": 13.122, "c": 7.08}, "sites": [["Ag", "2a", 0, 0, 0], ["Ag", "2b", 0, 0.5, 0.2038], ["Au", "2a", 0, 0, 0.396], ["Au", "4d", 0, 0.1577, 0.7014], ["Au", "4d", 0, 0.3458, 0.4864], ["Au", "4d", 0, 0.3506, 0.9098], ["Al", "4d", 0, 0.1978, 0.2009]], "relaxed_in": "r²SCAN", "starting_structure": "a calculated one from the Alexandria database"}, "ground_state": {"method": "r²SCAN", "program": "dft", "energy_above_hull_meV_per_atom": 37, "magnetic_order": "none"}, "notes_on_the_results": {"notes": ["The free electrons' plasma energy is 6.25 eV (6.7 along a, 5.7 along b and 6.4 along c). The plasmon is given for light polarised along a, where the crystal conducts best. That polarisation's ε₁ first rises through zero at 5.37 eV, but with an ε₂ of 3.9 that is too damped to count as a plasmon. With such a loss a zero counts only if its width is under a fifth of its energy, and this one's width is more than that energy. That polarisation has no plasmon up to 22 eV.", "For light polarised along a, the ε₂ of the transitions between bands is already over 1 at 0.3 eV, the lowest energy that is looked at, so no onset is given.", "At 633 nm, depending on the polarisation, it reflects 83% along a, 74% along b and 77% along c, a contrast of 8 points by the unrounded values.", "The absorption of a small sphere of it in water has no strong, clear peak between 0.5 and 5 eV, but rises to 93 μm² per μm³ by 5 eV. The sphere's plasmon needs ε₁ near −3.5 and a small ε₂.", "From 5.37 eV to 5.86 eV, ε₁ is negative for one polarisation and positive for another. But to count as hyperbolic it has to be larger in size than ε₂ in both, and no such range is 0.05 eV wide. Within that stretch it comes nearest at 5.64 eV, where ε is 0.29 + 3.8i along a, −0.30 + 3.9i along b and −0.10 + 3.7i along c."]}, "run_times": {"this_property": ["r²SCAN single point with independent-particle optics (11 atoms, 324 k-points, 162-point k-mesh for the optics, 149 bands, k·p interpolation between the k-points): 2.7 min on 4 vCPUs (AMD EPYC)."]}}